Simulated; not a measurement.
{"formula": "Ba5Y2Al2ZrO13", "space_group": "P6_3/mmc", "property": "spin–orbit splittings at the band edges", "method": {"name": "r²SCAN with spin–orbit coupling", "program": "dft", "known_error": "In our tests on 11 semiconductors with no atom heavier than tellurium, r²SCAN's split-off energies were typically 5% under the measured ones (in Carrier and Wei, arXiv:cond-mat/0403409), while its gaps are usually too narrow, and its spin splittings have had only one test against measurement (Sakano et al., arXiv:1205.3005)."}, "notes": ["The bands, and so the gap, were made self-consistent with spin–orbit coupling, with no atom moved.", "The crystal has an inversion, which with time reversal keeps every level twofold, so no band's spins are split.", "The remaining notes are on the crystal's structure and ground state.", "The gap in r²SCAN is typically 20 to 30% too narrow, by our tests."], "structure": {"cell": {"a": 5.976, "c": 25.048}, "sites": [["Ba", "2c", "1/3", "2/3", 0.25], ["Ba", "4e", 0, 0, 0.137], ["Ba", "4f", "1/3", "2/3", 0.5412], ["Y", "4f", "1/3", "2/3", 0.104], ["Al", "4f", "1/3", "2/3", 0.6812], ["Zr", "2a", 0, 0, 0], ["O", "2d", "1/3", "2/3", 0.75], ["O", "12k", 0.1621, 0.3242, 0.05], ["O", "12k", 0.4943, 0.9886, 0.6585]], "relaxed_in": "r²SCAN", "starting_structure": "a calculated one from the Materials Project"}, "values": {"r²SCAN_gap_without_the_coupling_eV": 2.98, "r²SCAN_gap_with_the_coupling_eV": 2.98, "valence_top_at": "Γ", "conduction_bottom_at": "Γ", "valence_spin_splitting_meV": 0, "valence_spin_splitting_coefficient_α_eV_Å": 0, "conduction_spin_splitting_meV": 0, "conduction_spin_splitting_coefficient_α_eV_Å": 0}, "ground_state": {"method": "r²SCAN", "program": "dft", "energy_above_hull_meV_per_atom": 15, "magnetic_order": "none"}, "notes_on_the_results": {"notes": ["Without the coupling, neither edge is a threefold level that lies clear of the other bands, so no split-off energy is given."]}, "run_times": {"this_property": ["r²SCAN+SOC single point with band energies (46 atoms, 16 k-points, with a search for the band edges over many further k-points): 35 s on 16 vCPUs (AMD EPYC)."]}}